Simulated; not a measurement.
{"formula": "Ta6WRu5", "space_group": "Immm", "property": "optical response and colour of a metal", "method": {"name": "r²SCAN", "program": "dft", "known_error": "In our tests on 21 metals, its reflectance near 633 nm missed the measured one by 4 percentage points in the median, but by 19 to 28 in copper, TiN and AuAl₂, and in an earlier test by 38 in VN."}, "notes": ["The spectrum is that of independent particles, without local fields or spin–orbit coupling. The free electrons' damping isn't calculated, but taken as 0.1 eV. The transitions between bands are smeared by 0.1 eV, and their lifetimes, which would smooth peaks and dips, are left out.", "A reflectance is a flat surface's at normal incidence, and the colour is that of its mirror reflection in daylight. They and ε are means over polarisations. The film is free-standing and has that mean ε, and the sunlight is AM1.5G. The sphere is far smaller than the wavelength, and a value for a range is a mean over photon energy.", "The lowest plasmon is taken as the first energy at which ε₁ rises through zero with an ε₂ under 2, or under 5 if that zero is sharp. The strongest peak of energy loss can lie far higher. Over 8 eV ε₁ often grazes zero, so the plasmon can be many eV wide, and another zero could have counted. Its energy hasn't been tested against measurement."], "structure": {"cell": {"a": 4.416, "b": 6.49, "c": 13.293}, "sites": [["Ta", "4g", 0, 0.2458, 0], ["Ta", "8l", 0, 0.2529, 0.3341], ["W", "2b", 0, 0.5, 0.5], ["Ru", "2c", 0.5, 0.5, 0], ["Ru", "4i", 0, 0, 0.1744], ["Ru", "4j", 0.5, 0, 0.3373]], "relaxed_in": "r²SCAN", "starting_structure": "a calculated one from the Alexandria database"}, "values": {"unscreened_plasma_energy_of_free_electrons_eV": 4.11, "least_unscreened_plasma_energy_over_polarisations_eV": 3.58, "polarisation_of_plasmon_and_onset": "along b", "lowest_plasmon_eV": 16.38, "interband_onset_eV": null, "reflectance_percent": {"450 nm": 58, "550 nm": 55, "633 nm": 53, "650 nm": 53}, "permittivity_at_633_nm": {"ε1": 11, "ε2": 25}, "interband_ε2": {"0.5 eV": 91, "0.75 eV": 47, "1 eV": 30, "1.25 eV": 23, "1.5 eV": 23, "2 eV": 25, "3 eV": 28, "5 eV": 14}, "colour_CIELAB": {"L*": 79, "a*": 0, "b*": -3, "C*": 3}, "sunlight_absorbed_by_an_opaque_piece_percent": 41, "daylight_through_a_10_nm_film_percent": 15, "width_of_hyperbolic_range_eV": 0.0, "absorption_of_a_small_sphere_in_water_um2_per_um3": {"400 to 700 nm": 8.0, "700 to 1350 nm": 5.0}, "mean_interband_ε2_from_800_to_2500_nm": 37}, "ground_state": {"method": "r²SCAN", "program": "dft", "energy_above_hull_meV_per_atom": 48, "magnetic_order": "none"}, "notes_on_the_results": {"notes": ["The free electrons' plasma energy is 4.11 eV (4.1 along a, 4.6 along b and 3.6 along c). The plasmon is given for light polarised along b, where the crystal conducts best. That polarisation's ε₁ first rises through zero at 1.29 eV, but with an ε₂ of 22 that is too damped to count as a plasmon. The lowest zero that is sharp, or has little loss, is the plasmon at 16.38 eV.", "Up to 8 eV, the mean ε₂ of the transitions between bands has a local peak of 30 at 2.7 eV. For light polarised along b, the ε₂ of the transitions between bands is already over 1 at 0.3 eV, the lowest energy that is looked at, so no onset is given. A clear window, in which it stays under 1 just above the plasmon, is looked for only where the plasmon lies under 5 eV.", "At 633 nm, depending on the polarisation, it reflects 54% along a, 50% along b and 54% along c, a contrast of 5 points by the unrounded values.", "The absorption of a small sphere of it in water has no strong, clear peak between 0.5 and 5 eV, but rises to 37 μm² per μm³ by 5 eV. The sphere's plasmon needs ε₁ near −3.5 and a small ε₂.", "From 2.93 eV to 3.34 eV, ε₁ is negative for one polarisation and positive for another. But to count as hyperbolic it has to be larger in size than ε₂ in both, and no such range is 0.05 eV wide. Within that stretch it comes nearest at 3.12 eV, where ε is −2.9 + 27i along a, 3.0 + 28i along b and −0.92 + 26i along c."]}, "run_times": {"this_property": ["r²SCAN single point with independent-particle optics (12 atoms, 320 k-points, 160-point k-mesh for the optics, 207 bands, k·p interpolation between the k-points): 2.9 min on 4 vCPUs (AMD EPYC)."]}}